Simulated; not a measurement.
{"formula": "Sc2AgAl8", "space_group": "P4/mmm", "property": "orbital make-up of the electronic states", "method": {"name": "r²SCAN, with Löwdin's projections of the states", "program": "our DFT code", "known_error": "In our tests on 61 crystals, our DFT code and VASP agreed within 0.05 eV on a centre and 1 point on a share nine times in ten, but another choice of orbitals often changes a share by 10 to 60% of itself, and typically moves a centre by 0.1 eV, or by 0.3 for an early metal's d and 0.7 for a metal's p."}, "notes": ["Our DFT code projects the states on free atoms' orbitals, made orthogonal by Löwdin's method, and our own script averages over energy, so counts and shares are approximate.", "A shell's centre is the mean energy of the middle 80% of its filled states, over all its element's atoms, and its marks are the means around their 10% and 90% points. Its count includes its share of the bonds, so a formally empty shell has one too.", "Energies are from the Fermi level, and states are counted down to −12 eV, or −17 for Sc 3d and Al 3p. A shell may have gaps between its marks, so its centre is a mean and needn't be a level. Weight in a distant band can pull a mark far out, and the centre too.", "Densities of states are of both spins, and are converged to about 5%, except beside narrow peaks and in dips. Those at the Fermi level are averaged over about 0.1 eV, so beside a steep edge they take in its tail.", "The rest of the states lies in shells that aren't named, such as most elements' outer s, or in no orbital, as between the atoms. Most metals' empty p shells aren't projected on, so their neighbours' counts and shares take in part of that weight.", "The d shell of Sc is wide enough to take in part of the neighbours' states, so its weight in the filled states and at the Fermi level can be too high."], "values": {"filled_shells": {"Sc 3d": {"electrons_per_atom": 2.2, "centre_eV": -2.22, "lower_mark_eV": -5.4, "upper_mark_eV": -0.4}, "Ag 4d": {"electrons_per_atom": 9.6, "centre_eV": -7.06, "lower_mark_eV": -7.7, "upper_mark_eV": -5.8}, "Al 3p": {"electrons_per_atom": 2.2, "centre_eV": -3.79, "lower_mark_eV": -7.9, "upper_mark_eV": -1.0}}, "states_at_the_fermi_level_per_eV_per_atom": 0.36, "mean_states_per_eV_per_atom_in_ranges_from_the_fermi_level": {"−1.5 to 0 eV": 0.31, "−0.3 to 0 eV": 0.34, "0 to 0.3 eV": 0.3, "0 to 1.5 eV": 0.46}, "shares_at_the_fermi_level_percent": {"Al 3p": 49, "Sc 3d": 30, "Ag 4d": 2, "the rest": 19}, "states_at_the_fermi_level_per_eV_per_atom_of_its_element": {"Sc 3d": 0.61, "Ag 4d": 0.074, "Al 3p": 0.24}}, "structure": {"cell": {"a": 4.185, "c": 11.005}, "sites": [["Sc", "2g", 0, 0, 0.3197], ["Ag", "1a", 0, 0, 0], ["Al", "2e", 0, 0.5, 0.5], ["Al", "2h", 0.5, 0.5, 0.3132], ["Al", "4i", 0, 0.5, 0.1393]], "relaxed_in": "r²SCAN", "starting_structure": "a calculated one from the Alexandria database"}, "ground_state": {"method": "r²SCAN", "program": "our DFT code", "energy_above_hull_meV_per_atom": 61, "magnetic_order": "none"}, "notes_on_the_results": {"notes": ["Within 1.5 eV of the Fermi level the density of states, per eV and atom and averaged over about 0.1 eV, is highest (0.57) at +0.65 eV. Within 1.5 eV of the Fermi level it is lowest (0.26) at −0.70 eV."]}, "run_times": {"this_property": ["Our DFT code, r²SCAN single point with density of states (11 atoms, 324 k-points, 1,536-point k-mesh for the density of states): 11 s on 16 vCPUs (AMD EPYC)."]}}